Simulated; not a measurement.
{"formula": "MgRhBi", "space_group": "F-43m", "property": "orbital make-up of the electronic states", "method": {"name": "r²SCAN, with Löwdin's projections of the states", "program": "our DFT code", "known_error": "In our tests on 61 crystals, our DFT code and VASP agreed within 0.05 eV on a centre and 1 point on a share nine times in ten, but another choice of orbitals often changes a share by 10 to 60% of itself, and typically moves a centre by 0.1 eV, or by 0.3 for an early metal's d and 0.7 for a metal's p."}, "notes": ["Our DFT code projects the states on free atoms' orbitals, made orthogonal by Löwdin's method, and our own script averages over energy, so counts and shares are approximate.", "A shell's centre is the mean energy of the middle 80% of its filled states, over all its element's atoms, and its marks are the means around their 10% and 90% points. Its count includes its share of the bonds, so a formally empty shell has one too.", "Energies are from the Fermi level, and states are counted down to −12 eV, or −17 for Bi 6s and Bi 6p. A shell may have gaps between its marks, so its centre is a mean and needn't be a level. Weight in a distant band can pull a mark far out, and the centre too.", "Densities of states are of both spins, and are converged to about 5%, except beside narrow peaks and in dips. Those at the Fermi level are averaged over about 0.1 eV, so beside a steep edge they take in its tail.", "The rest of the states lies in shells that aren't named, such as most elements' outer s, or in no orbital, as between the atoms. Most metals' empty p shells aren't projected on, so their neighbours' counts and shares take in part of that weight.", "These states are calculated without spin–orbit coupling, which would split Bi 6p."], "values": {"filled_shells": {"Rh 4d": {"electrons_per_atom": 8.7, "centre_eV": -2.16, "lower_mark_eV": -3.8, "upper_mark_eV": -0.9}, "Bi 6s": {"electrons_per_atom": 1.8, "centre_eV": -11.38, "lower_mark_eV": -11.9, "upper_mark_eV": -7.6}, "Bi 6p": {"electrons_per_atom": 3.7, "centre_eV": -3.34, "lower_mark_eV": -5.0, "upper_mark_eV": -0.6}}, "states_at_the_fermi_level_per_eV_per_atom": 0.59, "mean_states_per_eV_per_atom_in_ranges_from_the_fermi_level": {"−1.5 to 0 eV": 0.65, "−0.3 to 0 eV": 0.63, "0 to 0.3 eV": 0.56, "0 to 1.5 eV": 0.37}, "shares_at_the_fermi_level_percent": {"Rh 4d": 43, "Bi 6p": 38, "Bi 6s": 4, "the rest": 15}, "states_at_the_fermi_level_per_eV_per_atom_of_its_element": {"Rh 4d": 0.76, "Bi 6s": 0.065, "Bi 6p": 0.68}}, "structure": {"cell": {"a": 6.356}, "sites": [["Mg", "4a", 0, 0, 0], ["Rh", "4c", 0.25, 0.25, 0.25], ["Bi", "4b", 0.5, 0.5, 0.5]], "relaxed_in": "r²SCAN", "starting_structure": "a calculated one, made by putting other elements into a structure from the Materials Project or the Crystallography Open Database and relaxing it with the learned potential PET-OMat"}, "ground_state": {"method": "r²SCAN", "program": "our DFT code", "energy_above_hull_meV_per_atom": 34, "magnetic_order": "none"}, "notes_on_the_results": {"notes": ["Within 1.5 eV of the Fermi level the density of states, per eV and atom and averaged over about 0.1 eV, is highest (1.04) at the lower end of that range. Within 1.5 eV of the Fermi level it is lowest (0.16) at the upper end of that range."]}, "run_times": {"this_property": ["Our DFT code, r²SCAN single point with density of states (3 atoms, 10×10×10 k-mesh, 18×18×18 k-mesh for the density of states): 15 s on 4 vCPUs (AMD EPYC)."]}}